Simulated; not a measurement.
{"formula": "LaBN2", "space_group": "P-1", "property": "infrared spectrum", "method": {"name": "r²SCAN, from the harmonic vibrations at Γ and the Born charges", "program": "dft", "known_error": "In our tests of r²SCAN on 200 measured infrared and Raman lines of 41 crystals, half of the frequencies were within 1.6% and nine in ten within 7%, soft ones worst, but no intensity was compared with a measurement."}, "notes": ["By symmetry, the optical modes are 36Ag, seen in Raman spectra alone; and 33Au, seen in infrared spectra alone.", "Only a few kinds of bond are examined in naming a mode's motion, so it may also stretch others.", "The lines are at their harmonic, transverse frequencies. Stability away from Γ wasn't calculated. Intensities are areas, averaged over directions and for a mole of the formula as it's written. A relative one has the largest as 100, and is null where symmetry forbids the line. Only the main shares of the kinetic energy are given.", "The remaining notes are on the crystal's structure and ground state.", "The gap in r²SCAN is typically 20 to 30% too narrow, by our tests."], "structure": {"cell": {"a": 6.613, "b": 6.929, "c": 7.817, "alpha": 105.95, "beta": 90.6, "gamma": 115.89}, "sites": [["La", "2i", 0.0332, 0.2826, 0.0782], ["La", "2i", 0.0394, 0.2852, 0.5627], ["La", "2i", 0.4436, 0.1629, 0.7979], ["B", "2i", 0.2342, 0.0809, 0.2744], ["B", "2i", 0.3984, 0.7095, 0.8269], ["B", "2i", 0.3987, 0.7215, 0.5143], ["N", "2i", 0.0125, 0.0169, 0.7516], ["N", "2i", 0.2625, 0.5909, 0.3402], ["N", "2i", 0.2665, 0.5548, 0.9212], ["N", "2i", 0.2723, 0.7149, 0.6709], ["N", "2i", 0.3535, 0.1401, 0.4559], ["N", "2i", 0.356, 0.1314, 0.1218]], "relaxed_in": "r²SCAN", "starting_structure": "a measured one from the Crystallography Open Database"}, "values": {"infrared_active_lines": 33, "strongest_line_cm-1": 1105, "its_intensity_km_per_mol": 1415, "total_intensity_km_per_mol": 5877, "highest_polar_longitudinal_frequency_cm-1": 1277, "lines": [{"frequency_cm-1": 71, "symmetry": "Ag", "relative_intensity": null, "raman_active": true, "kinetic_energy": "La 97%"}, {"frequency_cm-1": 94, "symmetry": "Au", "relative_intensity": 0, "raman_active": false, "kinetic_energy": "La 92%"}, {"frequency_cm-1": 96, "symmetry": "Ag", "relative_intensity": null, "raman_active": true, "kinetic_energy": "La 87%"}, {"frequency_cm-1": 107, "symmetry": "Au", "relative_intensity": 0, "raman_active": false, "kinetic_energy": "La 94%"}, {"frequency_cm-1": 109, "symmetry": "Ag", "relative_intensity": null, "raman_active": true, "kinetic_energy": "La 97%"}, {"frequency_cm-1": 112, "symmetry": "Ag", "relative_intensity": null, "raman_active": true, "kinetic_energy": "La 95%"}, {"frequency_cm-1": 116, "symmetry": "Au", "relative_intensity": 0, "raman_active": false, "kinetic_energy": "La 98%"}, {"frequency_cm-1": 120, "symmetry": "Ag", "relative_intensity": null, "raman_active": true, "kinetic_energy": "La 95%"}, {"frequency_cm-1": 128, "symmetry": "Au", "relative_intensity": 2, "raman_active": false, "kinetic_energy": "La 91%"}, {"frequency_cm-1": 131, "symmetry": "Ag", "relative_intensity": null, "raman_active": true, "kinetic_energy": "La 92%"}, {"frequency_cm-1": 141, "symmetry": "Ag", "relative_intensity": null, "raman_active": true, "kinetic_energy": "La 95%"}, {"frequency_cm-1": 153, "symmetry": "Au", "relative_intensity": 2, "raman_active": false, "kinetic_energy": "La 83%"}, {"frequency_cm-1": 169, "symmetry": "Ag", "relative_intensity": null, "raman_active": true, "kinetic_energy": "La 94%"}, {"frequency_cm-1": 172, "symmetry": "Au", "relative_intensity": 20, "raman_active": false, "kinetic_energy": "La 45%, N 44%"}, {"frequency_cm-1": 193, "symmetry": "Au", "relative_intensity": 4, "raman_active": false, "kinetic_energy": "La 56%, N 36%"}, {"frequency_cm-1": 199, "symmetry": "Ag", "relative_intensity": null, "raman_active": true, "kinetic_energy": "La 85%"}, {"frequency_cm-1": 200, "symmetry": "Au", "relative_intensity": 8, "raman_active": false, "kinetic_energy": "N 55%, La 33%"}, {"frequency_cm-1": 215, "symmetry": "Ag", "relative_intensity": null, "raman_active": true, "kinetic_energy": "N 64%, B 18%, La 18%"}, {"frequency_cm-1": 231, "symmetry": "Ag", "relative_intensity": null, "raman_active": true, "kinetic_energy": "N 80%"}, {"frequency_cm-1": 238, "symmetry": "Au", "relative_intensity": 30, "raman_active": false, "kinetic_energy": "N 66%, La 19%, B 15%", "motion": "stretches La–N"}, {"frequency_cm-1": 240, "symmetry": "Ag", "relative_intensity": null, "raman_active": true, "kinetic_energy": "N 70%, B 18%", "motion": "stretches La–N"}, {"frequency_cm-1": 245, "symmetry": "Au", "relative_intensity": 37, "raman_active": false, "kinetic_energy": "N 56%, La 29%", "motion": "shifts B₃N₆ groups"}, {"frequency_cm-1": 255, "symmetry": "Ag", "relative_intensity": null, "raman_active": true, "kinetic_energy": "N 86%", "motion": "stretches La–N"}, {"frequency_cm-1": 260, "symmetry": "Au", "relative_intensity": 11, "raman_active": false, "kinetic_energy": "N 76%", "motion": "stretches La–N"}, {"frequency_cm-1": 265, "symmetry": "Ag", "relative_intensity": null, "raman_active": true, "kinetic_energy": "N 85%", "motion": "stretches La–N"}, {"frequency_cm-1": 283, "symmetry": "Au", "relative_intensity": 5, "raman_active": false, "kinetic_energy": "N 90%", "motion": "stretches La–N"}, {"frequency_cm-1": 286, "symmetry": "Ag", "relative_intensity": null, "raman_active": true, "kinetic_energy": "N 75%, B 23%", "motion": "shifts B₃N₆ groups"}, {"frequency_cm-1": 304, "symmetry": "Au", "relative_intensity": 7, "raman_active": false, "kinetic_energy": "N 96%", "motion": "bends B₃N₆ groups"}, {"frequency_cm-1": 306, "symmetry": "Ag", "relative_intensity": null, "raman_active": true, "kinetic_energy": "N 84%", "motion": "stretches La–N"}, {"frequency_cm-1": 314, "symmetry": "Ag", "relative_intensity": null, "raman_active": true, "kinetic_energy": "N 87%", "motion": "bends B₃N₆ groups"}, {"frequency_cm-1": 319, "symmetry": "Ag", "relative_intensity": null, "raman_active": true, "kinetic_energy": "N 85%", "motion": "turns B₃N₆ groups"}, {"frequency_cm-1": 324, "symmetry": "Au", "relative_intensity": 3, "raman_active": false, "kinetic_energy": "N 92%", "motion": "bends B₃N₆ groups"}, {"frequency_cm-1": 383, "symmetry": "Au", "relative_intensity": 0, "raman_active": false, "kinetic_energy": "N 82%, B 18%", "motion": "turns B₃N₆ groups"}, {"frequency_cm-1": 453, "symmetry": "Ag", "relative_intensity": null, "raman_active": true, "kinetic_energy": "N 97%", "motion": "bends B₃N₆ groups"}, {"frequency_cm-1": 462, "symmetry": "Au", "relative_intensity": 4, "raman_active": false, "kinetic_energy": "N 95%", "motion": "bends B₃N₆ groups"}, {"frequency_cm-1": 479, "symmetry": "Ag", "relative_intensity": null, "raman_active": true, "kinetic_energy": "N 95%", "motion": "bends B₃N₆ groups"}, {"frequency_cm-1": 482, "symmetry": "Au", "relative_intensity": 6, "raman_active": false, "kinetic_energy": "N 95%", "motion": "bends B₃N₆ groups"}, {"frequency_cm-1": 512, "symmetry": "Au", "relative_intensity": 0, "raman_active": false, "kinetic_energy": "N 77%, B 22%", "motion": "bends B₃N₆ groups"}, {"frequency_cm-1": 514, "symmetry": "Ag", "relative_intensity": null, "raman_active": true, "kinetic_energy": "N 77%, B 23%", "motion": "bends B₃N₆ groups"}, {"frequency_cm-1": 521, "symmetry": "Ag", "relative_intensity": null, "raman_active": true, "kinetic_energy": "N 80%, B 19%", "motion": "bends B₃N₆ groups"}, {"frequency_cm-1": 525, "symmetry": "Au", "relative_intensity": 0, "raman_active": false, "kinetic_energy": "N 76%, B 23%", "motion": "bends B₃N₆ groups"}, {"frequency_cm-1": 626, "symmetry": "Au", "relative_intensity": 0, "raman_active": false, "kinetic_energy": "N 70%, B 30%", "motion": "bends B₃N₆ groups"}, {"frequency_cm-1": 637, "symmetry": "Ag", "relative_intensity": null, "raman_active": true, "kinetic_energy": "N 71%, B 29%", "motion": "bends B₃N₆ groups"}, {"frequency_cm-1": 684, "symmetry": "Au", "relative_intensity": 0, "raman_active": false, "kinetic_energy": "N 72%, B 28%", "motion": "bends B₃N₆ groups"}, {"frequency_cm-1": 685, "symmetry": "Ag", "relative_intensity": null, "raman_active": true, "kinetic_energy": "N 72%, B 28%", "motion": "bends B₃N₆ groups"}, {"frequency_cm-1": 698, "symmetry": "Au", "relative_intensity": 0, "raman_active": false, "kinetic_energy": "B 85%, N 15%", "motion": "bends B₃N₆ groups"}, {"frequency_cm-1": 704, "symmetry": "Ag", "relative_intensity": null, "raman_active": true, "kinetic_energy": "B 84%, N 16%", "motion": "bends B₃N₆ groups"}, {"frequency_cm-1": 712, "symmetry": "Ag", "relative_intensity": null, "raman_active": true, "kinetic_energy": "B 77%, N 23%", "motion": "bends B₃N₆ groups"}, {"frequency_cm-1": 717, "symmetry": "Au", "relative_intensity": 0, "raman_active": false, "kinetic_energy": "B 70%, N 30%", "motion": "bends B₃N₆ groups"}, {"frequency_cm-1": 745, "symmetry": "Au", "relative_intensity": 8, "raman_active": false, "kinetic_energy": "B 69%, N 31%", "motion": "bends B₃N₆ groups"}, {"frequency_cm-1": 752, "symmetry": "Ag", "relative_intensity": null, "raman_active": true, "kinetic_energy": "B 56%, N 43%", "motion": "bends B₃N₆ groups"}, {"frequency_cm-1": 800, "symmetry": "Au", "relative_intensity": 2, "raman_active": false, "kinetic_energy": "N 84%, B 16%", "motion": "stretches La–N"}, {"frequency_cm-1": 802, "symmetry": "Ag", "relative_intensity": null, "raman_active": true, "kinetic_energy": "N 77%, B 22%"}, {"frequency_cm-1": 912, "symmetry": "Ag", "relative_intensity": null, "raman_active": true, "kinetic_energy": "N 88%", "motion": "stretches B–N"}, {"frequency_cm-1": 913, "symmetry": "Au", "relative_intensity": 10, "raman_active": false, "kinetic_energy": "N 88%", "motion": "stretches B–N"}, {"frequency_cm-1": 917, "symmetry": "Au", "relative_intensity": 14, "raman_active": false, "kinetic_energy": "N 83%, B 17%", "motion": "stretches B–N"}, {"frequency_cm-1": 928, "symmetry": "Ag", "relative_intensity": null, "raman_active": true, "kinetic_energy": "N 84%, B 16%", "motion": "stretches B–N"}, {"frequency_cm-1": 1036, "symmetry": "Au", "relative_intensity": 7, "raman_active": false, "kinetic_energy": "B 56%, N 44%", "motion": "stretches B–N antisymmetrically"}, {"frequency_cm-1": 1039, "symmetry": "Ag", "relative_intensity": null, "raman_active": true, "kinetic_energy": "B 56%, N 44%", "motion": "stretches B–N antisymmetrically"}, {"frequency_cm-1": 1105, "symmetry": "Ag", "relative_intensity": null, "raman_active": true, "kinetic_energy": "B 72%, N 28%", "motion": "stretches B–N"}, {"frequency_cm-1": 1105, "symmetry": "Au", "relative_intensity": 100, "raman_active": false, "kinetic_energy": "B 65%, N 35%", "motion": "stretches B–N"}, {"frequency_cm-1": 1113, "symmetry": "Ag", "relative_intensity": null, "raman_active": true, "kinetic_energy": "B 65%, N 35%", "motion": "stretches B–N"}, {"frequency_cm-1": 1127, "symmetry": "Au", "relative_intensity": 17, "raman_active": false, "kinetic_energy": "B 64%, N 36%", "motion": "stretches B–N"}, {"frequency_cm-1": 1131, "symmetry": "Au", "relative_intensity": 45, "raman_active": false, "kinetic_energy": "B 66%, N 34%", "motion": "stretches B–N"}, {"frequency_cm-1": 1139, "symmetry": "Ag", "relative_intensity": null, "raman_active": true, "kinetic_energy": "B 59%, N 41%", "motion": "stretches B–N"}, {"frequency_cm-1": 1144, "symmetry": "Au", "relative_intensity": 41, "raman_active": false, "kinetic_energy": "B 69%, N 31%", "motion": "stretches B–N"}, {"frequency_cm-1": 1148, "symmetry": "Ag", "relative_intensity": null, "raman_active": true, "kinetic_energy": "B 69%, N 31%", "motion": "stretches B–N"}, {"frequency_cm-1": 1207, "symmetry": "Ag", "relative_intensity": null, "raman_active": true, "kinetic_energy": "B 69%, N 31%", "motion": "stretches B–N"}, {"frequency_cm-1": 1215, "symmetry": "Au", "relative_intensity": 28, "raman_active": false, "kinetic_energy": "B 70%, N 30%", "motion": "stretches B–N"}]}, "ground_state": {"method": "r²SCAN", "program": "dft", "energy_above_hull_meV_per_atom": 0, "magnetic_order": "none"}, "notes_on_the_results": {"notes": ["The Born charges, as means over directions and each element's atoms, are 4.14 for La, 1.89 for B and −3.01 for N. A line's dipole needn't follow from the mean Born charges, since their principal values run from 0.06 to 3.17 for B and from −4.34 to −1.58 for N.", "The remaining notes are on the crystal's structure and ground state.", "An estimate puts this formula's other structure higher. It rests on a stored DFT result in the DFT code's r²SCAN+rVV10, shifted by a fit to the scale of the DFT code's r²SCAN. Only the shift depends on a structure that a learned potential relaxed."]}, "run_times": {"this_property": ["r²SCAN DFPT Γ-point phonons, permittivity and Born charges with their ground state (24 atoms, 48 k-points, further k-points of its own for the field's response): 67 s on 16 vCPUs (AMD EPYC)."]}}